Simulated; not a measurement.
{"formula": "V4Pd5", "space_group": "I4/mmm", "property": "phonon-limited electrical resistivity", "method": {"name": "An attempt at harmonic phonons and their coupling to each spin's electrons by linear response in PBEsol, without spin–orbit coupling", "program": "dft", "known_error": "It leaves out magnons and disorder of the spins, and in our tests it gave 0.24 to 0.79 times the measured resistivities of seven magnets that are ordered at 300 K, and Fe's current a polarisation of 21%, against 77% measured in a film (arXiv:2412.20531)."}, "notes": ["It's in PBEsol since we don't run r²SCAN's linear response on magnets.", "The remaining notes are on the crystal's structure and ground state.", "r²SCAN can give a metal moments that are too large, or that the real one lacks, and can choose the wrong order.", "r²SCAN's large moments on V made several metals' volumes over 5% too large in our tests."], "caution": "Some of these results are doubtful; see the notes after them.", "structure": {"cell": {"a": 8.263, "c": 3.806}, "sites": [["V", "8i", 0.3355, 0, 0], ["Pd", "2a", 0, 0, 0], ["Pd", "8h", 0.3318, 0.3318, 0]], "relaxed_in": "r²SCAN", "starting_structure": "a calculated one from the Alexandria database"}, "values": {"resistivity_300K_microohm_cm": null}, "ground_state": {"method": "r²SCAN", "program": "dft", "energy_above_hull_meV_per_atom": 42, "magnetic_order": "antiferromagnetic"}, "notes_on_the_results": {"notes": ["No value is given. PBEsol loses or turns 89% of its moments, so the response would be of another state than the ground state's. Either state may be the real one.", "Its moments change by 100% with the smearing and k-points of the linear response, so they are too fragile for it.", "The run wasn't on the structure given, but on the one to which it relaxes again in PBEsol.", "The remaining notes are on the crystal's structure and ground state.", "A non-collinear magnetic order, of which none was calculated, is likely to be lower.", "In its magnetic order, a distortion shifts atoms by up to 0.02 Å, which is averaged out in the structure that is given."]}, "run_times": {"this_property": ["PBEsol single point (18 atoms, 36 k-points, spin-polarised): 13 s on 4 vCPUs (Intel Xeon 6975P-C).", "PBEsol single point (18 atoms, 324 k-points, spin-polarised): 28 s on 16 vCPUs (Intel Xeon).", "PBEsol relaxation, 2 runs (18 atoms, spin-polarised, 7 steps): 98 s (180 k-points) and 1.8 min (144 k-points) on 16 vCPUs (Intel Xeon).", "PBEsol DFPT electron–phonon coupling with its ground state and Boltzmann resistivity, stopped early after an imaginary phonon (18 atoms, 72 k-points, 9-point q-mesh, spin-polarised): 15 min on 60 vCPUs (Intel Xeon).", "Together these used 16 vCPU-hours."]}}